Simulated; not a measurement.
{"formula": "CaZnVF6", "space_group": "P-31c", "property": "band gap", "method": {"name": "HSE06, without phonons or spin–orbit coupling", "program": "dft", "known_error": "In our tests on 44 magnetic insulators of 3d metals, HSE06 missed the measured gap, mostly an edge of absorption, by 0.7 eV on average, and was usually too wide."}, "notes": ["The least direct gap is taken within one spin.", "Excitations within a partly filled d shell can absorb light far below this gap.", "The remaining notes are on the crystal's structure and ground state.", "r²SCAN+U can choose the wrong magnetic order, or give one to a crystal that really has none."], "caution": "The crystal's structure or ground state is in some doubt; see the notes after the results.", "values": {"band_gap_eV": 3.08, "gap_type": "indirect, but nearly direct", "valence_top_at": "M", "conduction_bottom_at": "Γ", "least_direct_gap_eV": 3.1, "least_direct_gap_at": "Γ", "sizes_of_the_largest_moments_within_atomic_spheres_μB": {"V": 2.29}}, "structure": {"cell": {"a": 5.331, "c": 9.693}, "sites": [["Ca", "2b", 0, 0, 0], ["Zn", "2c", "1/3", "2/3", 0.25], ["V", "2d", "2/3", "1/3", 0.25], ["F", "12i", 0.0074, 0.3512, 0.1367]], "relaxed_in": "r²SCAN+U (U = 1 eV on V)", "starting_structure": "a calculated one from the Alexandria database"}, "ground_state": {"method": "r²SCAN+U", "program": "dft", "energy_above_hull_meV_per_atom": 27, "band_gap_eV": 2.03, "magnetic_order": "ferromagnetic", "kind_of_order_is_decided_in_this_method": false}, "notes_on_the_results": {"notes": ["Both edges belong to the majority spin.", "The remaining notes are on the crystal's structure and ground state.", "The magnetic order is undecided, since the lowest states are too close to rank with confidence.", "The gap depends on the order: in r²SCAN+U and on the same k-points, another state, with opposed spins and no net moment, has a gap that is 0.09 eV wider."]}, "run_times": {"this_property": ["HSE06 single point with band energies (18 atoms, 48 k-points, bands at 2 k-points, spin-polarised): 52 s on 16 vCPUs (AMD EPYC)."]}}